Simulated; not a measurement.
{"formula": "Rb3LaBi2S6", "space_group": "C2/m", "property": "band gap", "method": {"name": "HSE06, without phonons or spin–orbit coupling, but for the values that name the coupling", "program": "dft", "known_error": "In our tests on 56 compounds of Tl, Pb or Bi, HSE06 without spin–orbit coupling missed the measured gap by 0.5 eV on average, and was usually too wide."}, "notes": ["The change that spin–orbit coupling makes to the gap is from HSE06 made self-consistent with it.", "In our tests on 16 gaps under 4 eV, HSE06 with the coupling was 0.2 eV narrower than measured on average, and it can be 1 eV narrower in an ionic crystal.", "Coordinates of k are in the reciprocal axes of the conventional cell."], "structure": {"cell": {"a": 7.254, "b": 12.572, "c": 8.007, "beta": 107.61}, "sites": [["Rb", "2a", 0, 0, 0], ["Rb", "4g", 0, 0.333, 0], ["La", "2d", 0, 0.5, 0.5], ["Bi", "4h", 0, 0.1666, 0.5], ["S", "4i", 0.2289, 0, 0.7024], ["S", "8j", 0.2366, 0.3307, 0.7023]], "relaxed_in": "r²SCAN+rVV10", "starting_structure": "a calculated one from the Alexandria database"}, "values": {"band_gap_eV": 2.93, "gap_type": "direct", "valence_top_at": "zone-boundary point k = (0, 0, 0.5)", "conduction_bottom_at": "zone-boundary point k = (0, 0, 0.5)", "least_direct_gap_eV": 2.93, "band_gap_with_spin_orbit_eV": 2.31, "least_direct_gap_with_spin_orbit_eV": 2.31}, "ground_state": {"method": "r²SCAN+rVV10", "program": "dft", "energy_above_hull_meV_per_atom": 0, "band_gap_eV": 2.57, "band_gap_with_spin_orbit_eV": 1.98, "magnetic_order": "none"}, "notes_on_the_results": {"notes": ["The valence bands are as high at a point near k = (0.04, 0, −0.29), to within 0.01 eV."]}, "run_times": {"this_property": ["HSE06 single point with band energies, 2 runs (12 atoms): 16 s (18 k-points, bands at 1 k-point) and 26 s (30 k-points, bands at 6 k-points) on 16 vCPUs (Intel Xeon).", "HSE06+SOC single point with band energies (12 atoms, 18 k-points, bands at 1 k-point): 82 s on 16 vCPUs (Intel Xeon).", "Together these used 33 vCPU-minutes."]}}